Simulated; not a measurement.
{"formula": "Tl2Au2P2Se6", "space_group": "C2/m", "property": "surface energy and band edges", "of": {"face": "(1 0 0)", "termination": "Tl, with Se at 0.43 Å and 2 Se at 2.30 Å beneath it as cut"}, "method": {"name": "r²SCAN+rVV10 on a slab, with HSE06 for the band edges that are marked so", "program": "dft", "known_error": "In our tests on ten faces, ionisation energies were on average 0.4 eV off in HSE06 and 0.8 in r²SCAN, and up to 1.1 and 1.7 too low (MgO), and seven faces' affinities 0.3 and 0.4 eV off on average, and up to 0.9 and 1.2; the surface energy is untested."}, "notes": ["The band edges are the crystal's own, and leave out the face's states in the gap.", "The cut isn't flat, but goes round some atoms.", "The slab is bare and stoichiometric. A learned potential (PET-OMat) chose its cut and starting positions, from which r²SCAN+rVV10 relaxed it, with its middle held. A reconstruction may have been missed.", "The remaining notes are on the crystal's structure and ground state.", "Without spin–orbit coupling, a narrow gap in r²SCAN+rVV10 of a compound of Sb, Te, Hg or Tl can be too wide as well as too narrow."], "structure": {"cell": {"a": 12.248, "b": 7.163, "c": 8.363, "beta": 121.6}, "sites": [["Tl", "4i", 0.2186, 0, 0.7731], ["Au", "4g", 0, 0.2673, 0], ["P", "4i", 0.4664, 0, 0.3463], ["Se", "4i", 0.2598, 0, 0.1826], ["Se", "8j", 0.0604, 0.2435, 0.3262]], "relaxed_in": "r²SCAN+rVV10", "starting_structure": "a measured one from the Crystallography Open Database", "slab": {"atoms": 36, "thickness_A": 15.6, "surface_cell": {"a": 7.16, "b": 8.36, "gamma": 90.0}}}, "values": {"surface_energy_J_per_m2": 0.36, "ionisation_energy_eV": 4.93, "electron_affinity_eV": 3.82, "ionisation_energy_hse06_eV": 5.19, "electron_affinity_hse06_eV": 3.58, "gap_at_face_eV": 1.01, "filled_surface_states_above_valence_top_eV": 0.11, "tensile_surface_stress_averaged_over_directions_N_per_m": 0.1, "outer_atoms_move_out_from_slab_middle_A": {"Tl": -0.47}}, "ground_state": {"method": "r²SCAN+rVV10", "program": "dft", "energy_above_hull_meV_per_atom": 0, "magnetic_order": "none"}, "notes_on_the_results": {"notes": ["The cut breaks 20.0 Tl–Se (3.53 to 3.63 Å) bonds per nm², besides 6.7 Au–Se (3.32 Å) contacts, for the two new faces together.", "The values leave out spin–orbit coupling, which takes the crystal's gap from 1.12 to 1.07 eV, and can move both band edges.", "Another cut of this face gives 0.3 J/m²."]}, "run_times": {"this_property": ["The learned potential PET-OMat, first guess at the structure, which DFT may not use (12 atoms): 8 s on 4 vCPUs (Intel Xeon).", "The learned potential PET-OMat, screening and relaxations of candidate slabs, 3 runs (at most 128 atoms): from 86 s (1 face) to 4.8 min (14 faces) on 16 vCPUs (AMD EPYC), summing to 7.9 min.", "r²SCAN+rVV10 relaxation in a fixed cell, 8 runs (cell with vacuum): from 21 s (24 atoms, 6 k-points, 7 steps) to 46 s (60 atoms, 4 k-points, 7 steps) on 16 vCPUs (AMD EPYC), summing to 4.1 min.", "r²SCAN+rVV10 single point, 10 runs: from 9 s (24 atoms, 9 k-points, cell with vacuum) to 40 s (36 atoms, 16 k-points, cell with vacuum) on 16 vCPUs, summing to 3.1 min.", "r²SCAN+rVV10 single point, 6 runs: from 13 s (12 atoms, 42 k-points) to 39 s (24 atoms, 6 k-points, cell with vacuum) on 4 vCPUs (AMD EPYC), summing to 2.2 min.", "r²SCAN+rVV10 single point with band energies, 4 runs (cell with vacuum): from 30 s (36 atoms, 9 k-points, bands at 16 k-points) to 82 s (60 atoms, 6 k-points, bands at 17 k-points) on 16 vCPUs (AMD EPYC), summing to 3.5 min.", "r²SCAN+rVV10 single point with band energies, 2 runs (12 atoms, bands at 1 k-point): 9 s (3×3×3 k-mesh) and 14 s (60 k-points) on 4 vCPUs (AMD EPYC).", "HSE06 single point with band energies (12 atoms, 60 k-points, bands at 5 k-points): 34 s on 16 vCPUs (AMD EPYC).", "HSE06 single point, 4 runs (cell with vacuum): from 27 s (24 atoms, 4 k-points) to 90 s (36 atoms, 4 k-points) on 16 vCPUs (AMD EPYC), summing to 3.9 min.", "Together these used 6.3 vCPU-hours.", "These runs were for 4 cuts of its faces together."]}}